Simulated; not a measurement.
{"formula": "Ba5Mn3O12F", "space_group": "P6_3/m", "property": "magnetic ground state among collinear orders", "method": {"name": "r²SCAN+U (U = 1.7 eV on Mn)", "program": "dft", "known_error": "On oxides and halides with a U in our tests, it told rightly whether a magnet has a net moment or is an antiferromagnet in 158 of 184, missed measured ordered moments by 0.3 μB on average, and gave an order to 10 of 11 that really have none. Its competing phases and elements may have used any of our builds. Put on one zero, their energies agreed within 0.13 meV per atom in nine of ten, but about one magnetic run in fifty ended in another state."}, "notes": ["The moments are spins alone, and a site's is that within a sphere whose radius is about 0.4 of its atom's shortest bond.", "A label such as O3 counts that element's sites, in the structure's order.", "In our tests on oxides, the gap in r²SCAN with a U missed measured ones by 0.5 eV on average, and was about as often too wide as too narrow."], "caution": "Some of these results are doubtful; see the notes after them.", "values": {"magnetic_order": "ferrimagnetic", "kind_of_order_is_decided_in_this_method": false, "net_moment_μB_per_formula_unit": 2.0, "magnetisation_T": 0.066, "site_moments_μB": {"Mn": [1.54, -1.54], "O3": [0.04, -0.04]}, "list_of_orders": [{"order": "spins opposed in 2/3 of the Mn–Mn pairs at 4.51 Å, 2/3 at 5.13 Å and none at 5.55 Å", "energy_meV_per_magnetic_atom": -0.6}, {"order": "spins opposed in all of the Mn–Mn pairs at 4.51 Å, 2/3 at 5.13 Å and 1/3 at 5.55 Å", "energy_meV_per_magnetic_atom": -0.3}, {"order": "the ground state's order (spins opposed in 2/3 of the Mn–Mn pairs at 4.51 Å, 2/3 at 5.13 Å and 1/3 at 5.55 Å)", "energy_meV_per_magnetic_atom": -0.2}, {"order": "parallel spins", "energy_meV_per_magnetic_atom": 0}]}, "structure": {"cell": {"a": 10.307, "c": 7.691}, "sites": [["Ba", "4f", "1/3", "2/3", 0.0026], ["Ba", "6h", 0.2383, 0.012, 0.25], ["Mn", "6h", 0.0281, 0.6261, 0.25], ["O", "6h", 0.1144, 0.5231, 0.25], ["O", "6h", 0.4773, 0.3166, 0.25], ["O", "12i", 0.0897, 0.7414, 0.0761], ["F", "2b", 0, 0, 0]], "relaxed_in": "r²SCAN+U (U = 1.7 eV on Mn)", "starting_structure": "a calculated one from the Materials Project"}, "ground_state": {"method": "r²SCAN+U", "program": "dft", "energy_above_hull_meV_per_atom": 15}, "notes_on_the_results": {"notes": ["By their coarse meshes of k-points, the list's energies can be several meV off.", "The lowest orders that were compared lie within 1 meV per magnetic atom of each other, so in this method the crystal would order only below about 10 K, if at all, unless other pairs of spins couple more strongly.", "The crystal lies 15 meV per atom above another structure of this formula, one from the Materials Project in space group P6_3/m too but with its atoms arranged differently.", "The magnetic order is undecided, since the lowest states are too close to rank with confidence. One of them has opposed spins and no net moment, and the values are for another. Spins are opposed in 2/3 of the Mn–Mn pairs at 4.51 Å and in 2/3 at 5.13 Å.", "No state is clearly lower than this one, of those found from 14 collinear starts. The list's distances and energies, per Mn, are from rougher runs with fewer k-points, on the structure relaxed from parallel spins. With the full k-points, and relaxed only where that promised a gain, this state lies 0.2 meV per Mn below parallel spins. Relaxing this order promised next to no gain, so its structure is the one to which the parallel start relaxed. In the rougher runs, an opposed order at +1.3 meV per Mn has a gap in r²SCAN+U that is 0.21 eV wider than parallel spins'. The list leaves out further states, from +0.2 up.", "The electrons with a U may settle in several states, and this is the lowest that a search found in this cell."]}}